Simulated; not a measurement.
{"formula": "In4P6N12S", "space_group": "Cm", "property": "vacancy", "of": {"defect": "P vacancy", "charge": 0}, "method": {"name": "r²SCAN supercell, relaxed in a fixed cell", "program": "dft", "known_error": "In 25 pure metals the vacancy's energy was 0.3 eV from the measured one on average and up to 1.1 eV off, and five vacancies other than O's in compounds with a gap were 0.2 to 1.1 eV too low; no alloy or metallic compound was checked, and of magnetic compounds only two oxides, whose O vacancies were 0.3 and 0.9 eV too high."}, "notes": ["Only the neutral defect was calculated, though in a crystal with a gap a charged one may cost less.", "An element's sites are numbered in the order in which the structure lists them."], "structure": {"cell": {"a": 8.761, "b": 11.807, "c": 7.432, "beta": 126.12}, "sites": [["In", "2a", 0, 0, 0], ["In", "2a", 0.2302, 0, 0.534], ["In", "4b", 0.2799, 0.3238, 0.2581], ["P", "4b", 0.0848, 0.3749, 0.4992], ["P", "4b", 0.3357, 0.1283, -0.0034], ["P", "4b", 0.4539, 0.2558, 0.7496], ["N", "2a", 0.2679, 0, 0.9666], ["N", "2a", 0.5191, 0, 0.5138], ["N", "4b", 0.0229, 0.337, 0.249], ["N", "4b", 0.1683, 0.211, 0.9675], ["N", "4b", 0.3134, 0.3643, 0.6621], ["N", "4b", 0.379, 0.1533, 0.8181], ["N", "4b", 0.4609, 0.2173, 0.5388], ["S", "2a", 0.7154, 0, 0.0677]], "relaxed_in": "r²SCAN", "starting_structure": "a guess, made by putting other elements into another crystal's structure, and relaxing or resizing it with learned potentials"}, "values": {"formation_energy_with_its_atom_put_in_its_element_eV": null, "element_as": null, "change_of_net_moment_muB": null}, "ground_state": {"method": "r²SCAN", "program": "dft", "energy_above_hull_meV_per_atom": 80, "magnetic_order": "none"}, "notes_on_the_results": {"notes": ["Its energy isn't settled. Of the 55 atoms over 5.1 Å away, it moves 2 by more than the 0.5 Å that is allowed. The largest such move is In's 0.89 Å, so the supercell may be too small for it, or the crystal unstable. In a supercell of 92 atoms that repeats every 11.8 Å, the calculation gave −0.22 eV for the vacancy on P2, against black P (space group Cmce; measured enthalpies usually start from red P or else from white P, which lies higher). The cell's net moment changed by 1.00 μB. A lone vacancy's energy in this crystal may be very different, so nothing here counts as a value. A learned potential (PET-OMat) gave DFT its first guess. 20 further starting structures for DFT, on two of the sites, had a new bond or two between the vacancy's anions, or one anion moved into the empty site. One of the first kind gave the lowest form, though those anions moved apart again. Such a starting structure might lower another site too.", "The remaining notes are on the crystal's structure and ground state.", "At its size, the gap in r²SCAN is typically 20 to 40% too narrow, by our tests, and can be under half the real one."]}, "run_times": {"this_property": ["The learned potential PET-OMat, relaxations of a supercell with a vacancy (91 atoms, 3 defect positions): 6.6 min on 16 vCPUs (AMD EPYC).", "r²SCAN relaxation in a fixed cell, 53 runs (6 k-points): from 28 s (91 atoms, 10 steps) to 2.4 min (91 atoms, 25 steps) on 16 vCPUs (AMD EPYC), summing to 68 min.", "r²SCAN single point, 56 runs (91 atoms, spin-polarised): from 26 s (6 k-points) to 82 s (16 k-points) on 16 vCPUs (AMD EPYC), summing to 34 min.", "r²SCAN single point, 2 runs (23 atoms): 15 s (24 k-points) and 26 s (4×4×4 k-mesh) on 4 vCPUs (AMD EPYC).", "Together these used 29 vCPU-hours.", "Its runs, timed or not, include those on the perfect crystal, but not any shared ones behind its element's energy."]}}